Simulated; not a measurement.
{"formula": "CeHSe", "space_group": "P6_3/mmc", "property": "Bader charges", "method": {"name": "r²SCAN, with Bader's analysis of the density", "program": "our DFT code", "known_error": "In our tests on over 100 crystals, our DFT code's and VASP's mean charges of an element differed by 0.01 e in the median, and by about 0.3 e at most, in perchlorates, where our DFT code's match a calculation with all the electrons."}, "notes": ["A Bader charge is not an oxidation state: in a salt it's usually smaller, and in an alloy it also counts how the atoms share the space.", "Our own script averages the atoms' charges, and gives any maximum of the density on a bond between two like atoms of a non-metal or metalloid to those atoms.", "The remaining notes are on the crystal's structure and ground state.", "r²SCAN leaves the 4f electron of trivalent Ce at the Fermi level, which can make an insulator a metal. A partly filled 4f shell has several states in r²SCAN, and a calculation can end in one that is up to 0.1 eV per atom above the lowest.", "Beside the open 4f shell of trivalent Ce, Eu or Yb, the gap in r²SCAN usually opens at the 4f levels, and was 4 to 8 times too narrow in our tests on five oxides.", "r²SCAN can choose the wrong magnetic order, or give one to a crystal that really has none."], "caution": "The crystal's structure or ground state is in some doubt; see the notes after the results.", "structure": {"cell": {"a": 4.06, "c": 8.002}, "sites": [["Ce", "2c", "1/3", "2/3", 0.25], ["H", "2d", "1/3", "2/3", 0.75], ["Se", "2a", 0, 0, 0]], "relaxed_in": "r²SCAN", "starting_structure": "a calculated one from the Materials Project"}, "values": {"mean_charges_e": {"Ce": 1.8, "H": -0.6, "Se": -1.2}, "mean_basin_volumes_Å3": {"Ce": 19.6, "H": 8.1, "Se": 29.3}}, "ground_state": {"method": "r²SCAN", "program": "our DFT code", "energy_above_hull_meV_per_atom": 0, "magnetic_order": "ferromagnetic", "kind_of_order_is_decided_in_this_method": false}, "notes_on_the_results": {"notes": ["The remaining notes are on the crystal's structure and ground state.", "The magnetic order is undecided, since the lowest states are too close to rank with confidence.", "The gap depends on the order: in r²SCAN and on the same k-points, another state, with opposed spins and no net moment, has a gap that is 0.22 eV wider.", "A distortion to a lower symmetry strains the crystal by up to 0.4% and shifts atoms by up to 0.02 Å, which is averaged out in the structure that is given."]}, "run_times": {"this_property": ["Our DFT code, r²SCAN single point with Bader charges (24 atoms, 96 k-points, spin-polarised): 88 s on 16 vCPUs (AMD EPYC)."]}}